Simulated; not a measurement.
{"formula": "Sr2FeMoO6", "space_group": "I4/m", "property": "a calculation that gave no result", "of": {"calculation": "spin-polarised G₀W₀", "settings": {"start": "HSE06"}}, "method": {"name": "spin-polarised G₀W₀, for the crystal as relaxed in r²SCAN+U (U = 2.5 eV on Fe and 2.7 eV on Mo)", "program": "VASP 6.6.1"}, "notes": ["The remaining notes are on the crystal's structure and ground state.", "The gap in r²SCAN+U may be too narrow, but a U on Mo or W can also open a gap in a crystal that is really a metal.", "r²SCAN+U can choose the wrong magnetic order, or give one to a crystal that really has none."], "caution": "The crystal's structure or ground state is in some doubt; see the notes after the results.", "structure": {"cell": {"a": 5.608, "c": 7.861}, "sites": [["Sr", "4d", 0, 0.5, 0.25], ["Fe", "2a", 0, 0, 0], ["Mo", "2b", 0, 0, 0.5], ["O", "4e", 0, 0, 0.2583], ["O", "8h", 0.2147, 0.2866, 0]], "relaxed_in": "r²SCAN+U (U = 2.5 eV on Fe and 2.7 eV on Mo)", "starting_structure": "a calculated one from the Materials Project"}, "ground_state": {"method": "r²SCAN+U", "program": "our DFT code", "energy_above_hull_meV_per_atom": 10, "magnetic_order": "antiferromagnetic", "kind_of_order_is_decided_in_this_method": false}, "notes_on_the_results": {"notes": ["In so large a cell the basis's effect is found with parallel spins, and with those r²SCAN+U left no gap.", "The remaining notes are on the crystal's structure and ground state.", "The crystal lies 10 meV per atom above another structure of this formula, one from our own calculations in space group P2_1/c.", "The magnetic order is undecided, since the lowest states are too close to rank with confidence."]}, "run_times": {"this_calculation": ["VASP, ground state for G₀W₀, unfinished (10 atoms, 4 k-points): 1.8 min on 16 vCPUs (AMD EPYC)."]}}